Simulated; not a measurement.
{"formula": "C10H10O6", "space_group": "P-1", "property": "relaxed structure and formation energy", "method": {"name": "r²SCAN+rVV10", "program": "dft", "known_error": "On molecular and organic crystals with hydrogen in our tests, none with a Hubbard U, it put 14 formation energies 0.1 eV per atom below their measured enthalpies, and made volumes 5% too small, on average. Its competing phases and elements may have used any of our builds. Put on one zero, their energies agreed within 0.13 meV per atom in nine of ten, but about one magnetic run in fifty ended in another state."}, "notes": ["The hull is built from a list of measured and predicted phases of these elements, in the same method. Most of those were relaxed by a learned potential and then loosely by DFT, which in a few left the potential's cell as it was.", "The formation energy leaves out zero-point energy, which matters with so much hydrogen.", "The cohesive energy is relative to free atoms, and not to free molecules.", "An organic compound can lie far above the hull and still keep, since its bonds change only over high barriers.", "The groups are judged by their atoms' distances, and leave out bonds to metals.", "A label such as C1 counts that element's sites, in the structure's order.", "The formation energy is relative to graphite, H₂ molecules and O₂ molecules.", "Our list of phases has no other structure of this formula, so none was compared.", "In a crystal of molecules, the gap in r²SCAN+rVV10 was typically 35 to 45% narrower than by G₀W₀ in our tests."], "values": {"formation_energy_eV_per_atom": -0.482, "energy_above_hull_meV_per_atom": 214, "cohesive_energy_eV_per_atom": 5.0, "band_gap_eV": 3.52, "gap_is_direct": false, "least_direct_gap_eV": 3.7, "density_g_per_cm3": 1.67, "volume_Å3_per_atom": 8.64, "magnetic_order": "none", "covalent_groups_of_non_metals_per_formula_unit": {"C10H10O6": 1}, "dimensions_of_bonding": 0, "is_polar": false, "nearest_neighbours_Å": {"H–O": 0.99, "C–H": 1.08, "C–O": 1.21}, "neighbours": {"C1 and C7": "2 O at 1.21 to 1.33 Å (124 to 125° apart) and 1 C at 1.50 Å", "C2 and C5": "2 H at 1.10 Å (109 to 110° apart), 1 O at 1.41 Å and 1 C at 1.50 Å (O–C–C 107 to 110°)", "C3, C4, C6 and C9": "1 H at 1.08 Å and 2 C at 1.39 to 1.40 Å (C–C–C 118 to 122°)", "C8 and C10": "1 O at 1.36 to 1.37 Å and 2 C at 1.39 to 1.40 Å", "H1, H2, H3, H4, H5, H6, H8 and H10": "1 C at 1.08 to 1.10 Å", "H7": "1 O at 0.99 Å, facing 1 O at 1.78 Å (O–H···O 173°)", "H9": "1 O at 1.00 Å, facing 1 O at 1.65 Å (O–H···O 176°)", "O1 and O5": "1 C at 1.21 to 1.23 Å", "O2 and O3": "1 H at 0.99 to 1.00 Å and 1 C at 1.30 to 1.33 Å", "O4 and O6": "2 C at 1.36 to 1.41 Å (115 to 120° apart)"}, "lowest_mixture_of_other_formulas": [{"formula": "H2O", "space_group": "R-3", "share_of_atoms": 0.577, "formation_energy_eV_per_atom": -1.067, "structure_is_from": "the Materials Project"}, {"formula": "C", "share_of_atoms": 0.365}, {"formula": "CO2", "space_group": "Pa-3", "share_of_atoms": 0.058, "formation_energy_eV_per_atom": -1.384, "structure_is_from": "the Materials Project"}], "energy_above_that_mixture_meV_per_atom": 214}, "structure": {"cell": {"a": 6.609, "b": 6.916, "c": 11.121, "alpha": 73.86, "beta": 74.5, "gamma": 69.66}, "sites": [["C", "2i", 0.0273, 0.2045, 0.3492], ["C", "2i", 0.1154, 0.7309, 0.5299], ["C", "2i", 0.2123, 0.2298, 0.7511], ["C", "2i", 0.2291, 0.3654, 0.8183], ["C", "2i", 0.2894, 0.6705, 0.9262], ["C", "2i", 0.3745, 0.1648, 0.6498], ["C", "2i", 0.3822, 0.8138, 0.9606], ["C", "2i", 0.4146, 0.4341, 0.7814], ["C", "2i", 0.4206, 0.6272, 0.3208], ["C", "2i", 0.4417, 0.7604, 0.3867], ["H", "2i", 0.0127, 0.7791, 0.4578], ["H", "2i", 0.0691, 0.1737, 0.7788], ["H", "2i", 0.1012, 0.4138, 0.8974], ["H", "2i", 0.1469, 0.7664, 0.8817], ["H", "2i", 0.1798, 0.5584, 0.5503], ["H", "2i", 0.2373, 0.566, 1.0144], ["H", "2i", 0.2878, 0.2478, 0.235], ["H", "2i", 0.2818, 0.5665, 0.3447], ["H", "2i", 0.3158, 1.01, 0.0655], ["H", "2i", 0.3604, 0.0581, 0.5993], ["O", "2i", 0.0046, 0.9018, 0.7101], ["O", "2i", 0.1941, 0.285, 0.3156], ["O", "2i", 0.2467, 0.9166, 0.0463], ["O", "2i", 0.2884, 0.824, 0.4887], ["O", "2i", 0.4317, 0.1711, 0.0878], ["O", "2i", 0.459, 0.5581, 0.8416]], "relaxed_in": "r²SCAN+rVV10", "before_relaxation": {"source": "a measured one from the Crystallography Open Database", "space_group": "P-1", "cell": {"a": 6.735, "b": 7.052, "c": 11.256, "alpha": 75.3, "beta": 73.98, "gamma": 71.04}, "sites": [["C", "2i", 0.0233, 0.2056, 0.3498], ["C", "2i", 0.1168, 0.729, 0.5305], ["C", "2i", 0.219, 0.2322, 0.7489], ["C", "2i", 0.2354, 0.3657, 0.816], ["C", "2i", 0.2931, 0.6702, 0.924], ["C", "2i", 0.3789, 0.1693, 0.6486], ["C", "2i", 0.3841, 0.8113, 0.959], ["C", "2i", 0.4168, 0.4345, 0.7802], ["C", "2i", 0.4208, 0.6252, 0.3212], ["C", "2i", 0.4413, 0.7566, 0.3868], ["H", "2i", 0.0316, 0.769, 0.4658], ["H", "2i", 0.0964, 0.184, 0.7725], ["H", "2i", 0.1255, 0.4079, 0.8841], ["H", "2i", 0.1726, 0.748, 0.883], ["H", "2i", 0.1743, 0.5803, 0.5445], ["H", "2i", 0.2417, 0.578, 0.9989], ["H", "2i", 0.264, 0.2546, 0.2492], ["H", "2i", 0.2984, 0.5767, 0.3449], ["H", "2i", 0.3034, 0.9878, 0.0619], ["H", "2i", 0.3666, 0.0778, 0.6048], ["O", "2i", 0.0065, 0.902, 0.7078], ["O", "2i", 0.1866, 0.2876, 0.3163], ["O", "2i", 0.248, 0.9108, 0.0455], ["O", "2i", 0.2885, 0.8211, 0.4891], ["O", "2i", 0.4355, 0.1693, 0.0882], ["O", "2i", 0.4609, 0.5589, 0.8409]]}}, "measured": ["Measured at 213 K: a = 6.735 Å, b = 7.052 Å, c = 11.256 Å, α = 75.30°, β = 73.98° and γ = 71.04° (Bickley et al., New Journal of Chemistry, 2004; COD 7050194). The relaxed volume is 6.0% smaller. In the measured cell, the relaxed fractional coordinates put every atom but H within 0.06 Å of its measured place, and every H within 0.22 Å. A measured place of H is often rough, above all where it was found with X-rays, which hardly see H and put it too near the atom that it is bonded to."], "notes_on_the_results": {"notes": ["DFT reaches this structure both by itself and after a learned potential has taken the relaxation's first steps. No distortion of lower symmetry was looked for, except any that an order of spins or orbitals brings, so the crystal may be unstable against one.", "Its volume ends 6% smaller than in the measured structure from which it began. The calculation leaves out thermal and zero-point expansion.", "The strongest bonds, judged by their lengths, form separate C₁₀H₁₀O₆ groups, and the shortest contact between those is H–O at 1.65 Å. Between atoms other than H it is O–O at 2.66 Å.", "No moments survive from a start with parallel spins.", "The band gap is indirect, from a point near k = (0.11, −0.24, 0.41) to the zone-boundary point k = (0.5, 0.5, 0.5). The least direct gap lies at a point near k = (0.36, 0.56, 0.5). Here k is in the reciprocal axes of the conventional cell."]}, "run_times": {"relaxation_and_ground_state": ["The learned potential PET-MAD, first guess at the structure, which DFT may not use (52 atoms): 39 s on 4 vCPUs (AMD EPYC).", "r²SCAN+rVV10 single point, 2 runs (52 atoms, 24 k-points, spin-polarised): 21 to 22 s each on 16 vCPUs (Intel Xeon).", "r²SCAN+rVV10 relaxation, 5 runs (52 atoms): from 13 s (24 k-points, 2 steps) to 37 s (18 k-points, 12 steps) on 16 vCPUs (Intel Xeon), summing to 2.1 min.", "r²SCAN+rVV10 single point with band energies, 3 runs (52 atoms, 24 k-points): from 16 s (bands at 30 k-points) to 30 s (bands at 114 k-points) on 16 vCPUs (Intel Xeon), summing to 66 s.", "Together these used 66 vCPU-minutes."]}}